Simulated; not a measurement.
{"formula": "PbSe2O5", "space_group": "P2_1/c", "property": "Bader charges", "method": {"name": "r²SCAN, with Bader's analysis of the density", "program": "our DFT code", "known_error": "In our tests on over 100 crystals, our DFT code's and VASP's mean charges of an element differed by 0.01 e in the median, and by about 0.3 e at most, in perchlorates, where our DFT code's match a calculation with all the electrons."}, "notes": ["Sites are numbered by element in the order of the structure's list, and are given only where an element's atoms differ by 0.05 e or more.", "A Bader charge is not an oxidation state: in a salt it's usually smaller, and in an alloy it also counts how the atoms share the space.", "Our own script averages the atoms' charges, and gives any maximum of the density on a bond between two like atoms of a non-metal or metalloid to those atoms.", "The values leave out spin–orbit coupling.", "The remaining notes are on the crystal's structure and ground state.", "The gap in r²SCAN is typically 20 to 30% too narrow, by our tests.", "With spin–orbit coupling a gap in r²SCAN is usually too narrow, so it needn't be nearer the real one than the gap without."], "caution": "The crystal's structure or ground state is in some doubt; see the notes after the results.", "structure": {"cell": {"a": 4.594, "b": 9.542, "c": 12.576, "beta": 110.76}, "sites": [["Pb", "4e", 0.0373, 0.0422, 0.3467], ["Se", "4e", 0.3602, 0.6459, 0.5819], ["Se", "4e", 0.4048, 0.248, 0.6121], ["O", "4e", 0.2135, 0.7243, 0.8498], ["O", "4e", 0.2552, 0.0899, 0.556], ["O", "4e", 0.32, 0.16, 0.9751], ["O", "4e", 0.3846, 0.6928, 0.1359], ["O", "4e", 0.4549, 0.0448, 0.8071]], "relaxed_in": "r²SCAN", "starting_structure": "a measured one from the Crystallography Open Database"}, "values": {"mean_charges_e": {"Pb": 1.54, "Se": 2.05, "O": -1.13}, "charges_of_unlike_sites_e": {"O1": -1.14, "O2": -1.15, "O3": -1.07, "O4": -1.14, "O5": -1.14}, "mean_basin_volumes_Å3": {"Pb": 23.1, "Se": 15.0, "O": 15.1}}, "ground_state": {"method": "r²SCAN", "program": "our DFT code", "energy_above_hull_meV_per_atom": 0, "magnetic_order": "none"}, "notes_on_the_results": {"notes": ["The remaining notes are on the crystal's structure and ground state.", "The ground state's band edges weren't searched for again with spin–orbit coupling, so its gap with that may be too wide."]}, "run_times": {"this_property": ["Our DFT code, r²SCAN single point with Bader charges (32 atoms, 72 k-points): 23 s on 16 vCPUs (AMD EPYC)."]}}